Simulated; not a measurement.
{"formula": "CaCrF5", "space_group": "C2/c", "property": "pair of antisites", "of": {"defect": "Ca and Cr on each other's sites", "charge": 0}, "method": {"name": "r²SCAN+U (U = 1 eV on Cr) supercell, relaxed in a fixed cell", "program": "dft", "known_error": "It wasn't checked against measurement; in our tests larger cells changed it by up to 0.52 eV, and may change it by more where the two atoms aren't neighbours or leave their sites."}, "notes": ["Two nearby atoms of unlike elements, from among Ca and Cr, were exchanged in an antiferromagnetic supercell of 84 atoms that repeats every 10.8 Å, and all atoms were relaxed in the fixed cell.", "Only the neutral defect was calculated, though in a crystal with a gap a charged one may cost less.", "The remaining notes are on the crystal's structure and ground state.", "In our tests on five chlorides and bromides, the gap in r²SCAN with a U was up to 1.5 eV too narrow. We have tested no fluoride, whose gap may be several eV too narrow.", "r²SCAN+U can choose the wrong magnetic order, or give one to a crystal that really has none."], "caution": "Some of these results are doubtful; see the notes after them.", "values": {"energy_to_exchange_two_nearby_atoms_eV": 2.35}, "structure": {"cell": {"a": 8.966, "b": 6.459, "c": 7.535, "beta": 114.91}, "sites": [["Ca", "4e", 0, 0.4554, 0.25], ["Cr", "4a", 0, 0, 0], ["F", "4e", 0, 0.0755, 0.25], ["F", "8f", 0.0124, 0.2933, 0.9712], ["F", "8f", 0.2299, 0.0219, 0.6186]], "relaxed_in": "r²SCAN+U (U = 1 eV on Cr)", "starting_structure": "a measured one from the Crystallography Open Database"}, "ground_state": {"method": "r²SCAN+U", "program": "dft", "energy_above_hull_meV_per_atom": 7, "magnetic_order": "antiferromagnetic"}, "notes_on_the_results": {"notes": ["The cheapest pair is Ca–Cr (3.49 Å), whose exchange takes 2.35 eV.", "The mean distance to the atoms that were nearest to each site goes from 2.32 to 2.12 Å with Cr on Ca's site (7 F, which end at 1.90 to 3.14 Å) and from 1.91 to 2.22 Å with Ca on Cr's site (6 F, which end at 2.13 to 2.34 Å). Those atoms are each site's nearest before the swap, and needn't be so afterwards. The distances that shorten by 0.4 Å or more, to under 3.6 Å, are 1 Cr–F from 2.39 to 1.90 Å, 1 Cr–F from 2.45 to 2.01 Å, 1 Cr–F from 3.98 to 3.55 Å, 1 F–F from 3.21 to 2.69 Å, 3 F–F from 3.40 to 2.79 Å, 2 F–F from 3.25 to 2.82 Å and 2 more, which may include new bonds. One F atom moves by 0.8 Å.", "The exchanged atoms' moments: Cr +2.4 μB, against +2.4 on its own site. Each is counted in a sphere whose size follows the atom's shortest bond, so part of a change can come from that. The crystal's gap in r²SCAN+U is 3.37 eV, and the swap leaves 2.0 empty states in it, about 2.6 eV above the valence band. Further empty levels lie down to about 0.2 eV under the conduction band, and its filled levels lie up to about 0.2 eV above the valence band.", "With a U, electrons can settle in several states. Those beside the swap weren't fully searched, and no start moved an electron between atoms, so a lower state may have been missed.", "A learned potential (PET-OMat) gave DFT its first guesses, and found no other low minimum by pushing the atoms around this pair, leaving aside any in which it goes back. Also relaxed: Ca–Cr (3.99 Å), 0.10 eV higher."]}, "run_times": {"this_property": ["The learned potential PET-OMat, relaxations of a supercell with an antisite pair (84 atoms, 2 defect positions): 2.1 min on 16 vCPUs (AMD EPYC).", "r²SCAN+U relaxation in a fixed cell, 3 runs (84 atoms, 8 k-points, spin-polarised): from 1.9 min (5 steps) to 3.4 min (6 steps) on 16 vCPUs (Intel Xeon), summing to 8.6 min.", "r²SCAN+U single point, 5 runs (spin-polarised): from 26 s (14 atoms, 108 k-points) to 2.9 min (84 atoms, 18 k-points) on 16 vCPUs, summing to 7.4 min.", "r²SCAN+U single point (14 atoms, 48 k-points, spin-polarised): 26 s on 4 vCPUs (Intel Xeon).", "Together these used 4.9 vCPU-hours.", "Its runs, timed or not, include those on the perfect crystal."]}}